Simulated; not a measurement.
{"formula": "BaAgCr2O8", "space_group": "P-1", "property": "relaxed structure and formation energy", "method": {"name": "r²SCAN", "program": "dft", "known_error": "On oxides and halides in our tests, it missed measured formation enthalpies by 0.07 eV per atom and volumes by 1% on average. Its competing phases and elements may have used any of our builds. Put on one zero, their energies agreed within 0.13 meV per atom in nine of ten, but about one magnetic run in fifty ended in another state."}, "notes": ["A learned potential took the relaxation's first steps, and DFT finished it. No distortion of lower symmetry was looked for, except any that an order of spins or orbitals brings, so the crystal may be unstable against one.", "The hull is built from a list of measured and predicted phases of these elements, in the same method. Most of those were relaxed by a learned potential and then loosely by DFT, which in a few left the potential's cell as it was.", "In our tests the cohesive energies of 22 transition metals missed by 0.4 eV per atom on average, and a compound carries its elements' errors in proportion.", "A label such as Ba1 counts that element's sites, in the structure's order.", "Our list of phases has no other structure of this formula, so none was compared.", "Its gap is called direct or indirect in the zone of the magnetic cell, which is twice as large as the crystal's primitive cell and folds its bands.", "r²SCAN can choose the wrong magnetic order, or give one to a crystal that really has none."], "caution": "Some of these results are doubtful; see the notes after them.", "values": {"formation_energy_eV_per_atom": -1.869, "energy_above_hull_meV_per_atom": 56, "cohesive_energy_eV_per_atom": 4.75, "band_gap_eV": 0.66, "gap_is_direct": false, "least_direct_gap_eV": 0.67, "density_g_per_cm3": 4.66, "volume_Å3_per_atom": 14.16, "magnetic_order": "antiferromagnetic", "kind_of_order_is_decided_in_this_method": true, "net_moment_μB_per_formula_unit": 0.0, "dimensions_of_bonding": 3, "is_polar": false, "nearest_neighbours_Å": {"Cr–O": 1.62, "Ag–O": 2.14, "Ba–O": 2.86}, "neighbours": {"Ag": "6 O (4 at 2.14 to 2.15 and 2 at 2.54 to 2.55 Å) [AgO₆ octahedron, uneven bonds, angles 86 to 94°]", "Ba1 and Ba2": "12 O at 2.86 to 3.05 Å [BaO₁₂ cuboctahedron]", "Cr1 and Cr2": "4 O at 1.62 to 1.66 Å [CrO₄ tetrahedron, angles 106 to 114°]", "O1 and O8": "1 Cr at 1.64 Å and 3 Ba at 2.92 to 3.05 Å", "O2, O3, O6 and O7": "1 Cr at 1.66 Å, 1 Ag at 2.14 to 2.15 Å (Cr–O–Ag 123 to 127°) and 1 Ba at 2.95 to 3.03 Å", "O4 and O5": "1 Cr at 1.62 Å, 1 Ag at 2.54 to 2.55 Å (Cr–O–Ag 124°) and 1 Ba at 2.86 to 2.87 Å"}, "shortest_distances_of_other_pairs_Å": {"Ag–Cr": 3.35, "Ba–Cr": 3.45}, "lowest_mixture_of_other_formulas": [{"formula": "BaCrO4", "space_group": "Pnma", "share_of_atoms": 0.5, "formation_energy_eV_per_atom": -2.583, "structure_is_from": "the Materials Project"}, {"formula": "Ag2Cr2O7", "space_group": "P-1", "share_of_atoms": 0.458, "formation_energy_eV_per_atom": -1.38, "structure_is_from": "the Materials Project"}, {"formula": "O2", "space_group": "C2/m", "share_of_atoms": 0.042, "formation_energy_eV_per_atom": -0.028, "structure_is_from": "the Materials Project"}], "energy_above_that_mixture_meV_per_atom": 56}, "structure": {"cell": {"a": 5.26, "b": 7.862, "c": 8.714, "alpha": 78.79, "beta": 89.88, "gamma": 74.33}, "sites": [["Ag", "2i", 0.2492, 0.5008, 0.7497], ["Ba", "1a", 0, 0, 0], ["Ba", "1f", 0.5, 0, 0.5], ["Cr", "2i", 0.1078, 0.7447, 0.3763], ["Cr", "2i", 0.393, 0.2558, 0.1235], ["O", "2i", 0.0091, 0.9655, 0.3408], ["O", "2i", 0.1621, 0.3271, 0.6094], ["O", "2i", 0.2007, 0.3207, 0.9597], ["O", "2i", 0.2296, 0.312, 0.2717], ["O", "2i", 0.2712, 0.6895, 0.228], ["O", "2i", 0.3009, 0.6787, 0.5399], ["O", "2i", 0.3383, 0.671, 0.8931], ["O", "2i", 0.4927, 0.035, 0.1599]], "relaxed_in": "r²SCAN", "before_relaxation": {"source": "a calculated one from the Alexandria database", "space_group": "R-3", "cell": {"a": 5.231, "c": 22.615}, "sites": [["Ag", "3a", 0, 0, 0], ["Ba", "3b", 0, 0, 0.5], ["Cr", "6c", 0, 0, 0.2523], ["O", "6c", 0, 0, 0.1787], ["O", "18f", 0.0093, 0.3098, 0.2741]]}}, "notes_on_the_results": {"notes": ["The crystal's relaxation began in space group R-3 with 12 atoms in the primitive cell, and didn't keep that symmetry.", "Through its 6 O, Ag shares corners with 6 Ba and 6 Cr. Through its 12 O, each Ba shares edges with 6 Ba and 6 Cr, and corners with 6 Ag. Through its 4 O, each Cr shares edges with 3 Ba, and corners with 3 Ag.", "The formation energy is relative to fcc Ag, bcc Ba, antiferromagnetic bcc Cr and O₂ molecules.", "Against the structure on which the magnetic orders were first compared, the lowest one's relaxation strains the crystal by up to 5.2% and shifts atoms by up to 0.17 Å.", "Without a U, the gap in r²SCAN of a compound with moments on an open d shell can be several times too narrow."]}, "run_times": {"relaxation_and_ground_state": ["The learned potential PET-OMat, first guess at the structure, which DFT may not use (12 atoms): 7 s on 4 vCPUs (Intel Xeon).", "r²SCAN single point, 7 runs (12 atoms): from 8 s (49 k-points, spin-polarised) to 22 s (196 k-points, spin-polarised, light settings) on 4 vCPUs (AMD EPYC), summing to 1.7 min.", "r²SCAN single point, 24 runs (spin-polarised): from 7 s (12 atoms, 196 k-points, light settings) to 5.2 min (48 atoms, 400 k-points) on 16 vCPUs (AMD EPYC), summing to 13 min.", "r²SCAN relaxation, 3 runs (spin-polarised): from 14 s (12 atoms, 196 k-points, 6 steps) to 3.1 min (48 atoms, 70 k-points, 15 steps) on 16 vCPUs (AMD EPYC), summing to 4.3 min.", "r²SCAN relaxation (48 atoms, 400 k-points, spin-polarised, 6 steps): 24 min on 16 vCPUs (Intel Xeon).", "r²SCAN single point with band energies, 2 runs (48 atoms, 400 k-points, spin-polarised): 5.1 min (bands at 22 k-points) and 7.3 min (bands at 101 k-points) on 16 vCPUs (AMD EPYC).", "Together these used 15 vCPU-hours."]}}